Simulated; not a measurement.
{"material": "amorphous Mg₀.₆La₀.₄O₁.₂ on monolayer MoSe₂", "family": "amorphous insulators on monolayer channels", "design": {"channel": "MoSe2", "host": "Mg", "guest": "La", "share": 0.4, "nitrogen": 0}, "what": "one periodic stack of amorphous Mg₀.₆La₀.₄O₁.₂ and monolayer MoSe₂, with two interfaces", "formula": "La24Mg36Mo12H8O76Se24", "method": "A stack is periodic, with one perfect trigonal prismatic sheet of 12 formula units between the two faces of a film of the insulator. The film was melted and quenched alone by the learned potential PET-MAD, with every mass set to 25 u, and four hydrogens on each face, which extra anions balance (two H₂O in an oxide). Restraints kept it within 21 Å, the anions apart, and each hydrogen on an anion near its face. That potential, with D3's dispersion, laid the sheet on the film and set the stack's height. Then r²SCAN+rVV10 relaxed its atoms for up to about eight steps at Γ, and r²SCAN at one other k-point lined up the sheet and the film's middle by the potentials at their atoms. The insulator's edges are medians over 6 cells of the glass alone, which PET-MAD quenched and r²SCAN relaxed. They are from PBE0 with 1/ε∞ of exact exchange, in one snapshot of PET-MAD's zero-point and 300 K vibrations. The sheet is cut from the 2H crystal, as r²SCAN+rVV10 relaxes that. Its edges are the free sheet's in HSE06, each moved as spin–orbit coupling moves r²SCAN's. The code is our DFT code, but for the crystal, the spin–orbit shifts and the glass's ε∞, which are VASP's.", "check_against_measurements": {"summary": "This method failed its check, against 20 barriers for holes by photoemission on MoS₂ and WS₂ of one or more layers. A change of insulator was 1.31 eV off (root mean square), where 0.5 was allowed and predicting no change gives 1.28. The values were 1.0 eV off, and the worst, one each of TiO₂ and ZnO, 2.5 eV. Three changes of channel on silica were 0.95 eV off, against 0.57. Six conduction edges by internal photoemission were from 0.4 eV too low to 1.4 eV too high. These figures are from before hydrogen was tethered to the anions in the melt. The channel's gap, which the barrier for electrons subtracts, is unchecked, as are the density, the permittivity and the bonds.", "properties": {}}, "caveats": ["The barriers rest on the dipoles of the film's faces, which the potential and the assumed amount of hydrogen set, and the standard errors leave that out. The potential feels no long-range field, and nothing keeps a film unpolarised. So a stack's barriers are for the film's middle, between faces whose own can differ by 2 eV. An insulator that is grown on a sheet may meet it quite differently, and its screening of the sheet's gap isn't included.", "A stack has a gap if r²SCAN gives it over 0.3 eV at its one k-point. The others are averaged in, and the mean is unsound if they are the majority.", "By our own rule, a cell is partly crystallised if its cations' strongest Bragg peak is over half a perfect crystal's. Glassy ones have 0.15 to 0.4 of it, and some lie between.", "The hybrid's gaps of these glasses can miss those of real films by about 2 eV either way. Silica's is 9.9 eV against a measured 8.9 (Afanas'ev and Stesmans, 2000).", "The quick quench leaves defects in some films, such as molecules of water, or silicon with under four anions."], "this_stack": {"electron_barrier_ev": 3.172, "hole_barrier_ev": 0.422, "r2scan_gap_at_one_k_point_ev": 0.827}, "mean_of_all_stacks": {"electron_barrier_ev": 3.105, "hole_barrier_ev": 0.489, "percent_with_a_gap": 100.0}, "partly_crystallised": false, "strongest_bragg_peak_of_the_cations": 0.162, "closest_pair_across_without_hydrogen": {"atoms": "Se–O", "angstrom": 3.06}, "hydrogens_on_no_anion": 0, "oxygens_with_two_or_more_hydrogens": 0, "quench_ps": 15.9, "structure_from_learned_potential": {"lattice_angstrom": [[11.46, 0.0, 0.0], [-5.73, 9.924, 0.0], [0.0, 0.0, 25.626]], "sites_fractional": [["Mo", 0.1691, 0.6627, 0.0588], ["Se", 0.8349, 0.3283, 0.9947], ["Se", 0.8357, 0.3291, 0.124], ["Mo", 0.3369, 0.996, 0.0586], ["Se", 0.002, 0.6607, 0.9938], ["Se", 0.0025, 0.6626, 0.1236], ["Mo", 0.1676, 0.1625, 0.0587], ["Se", 0.8334, 0.8279, 0.9956], ["Se", 0.8367, 0.8297, 0.1238], ["Mo", 0.3353, 0.4955, 0.0595], ["Se", 0.0018, 0.1627, 0.994], ["Se", 0.001, 0.1629, 0.1231], ["Mo", 0.5031, 0.8306, 0.0598], ["Se", 0.1688, 0.4955, 0.9948], ["Se", 0.1683, 0.496, 0.1235], ["Mo", 0.5036, 0.3281, 0.0596], ["Se", 0.1683, 0.9954, 0.994], ["Se", 0.1673, 0.9946, 0.121], ["Mo", 0.6688, 0.6614, 0.0603], ["Se", 0.3365, 0.3268, 0.9957], ["Se", 0.3368, 0.3301, 0.1227], ["Mo", 0.8353, 0.9966, 0.059], ["Se", 0.5034, 0.6625, 0.9968], ["Se", 0.5019, 0.6625, 0.1244], ["Mo", 0.6688, 0.1618, 0.0595], ["Se", 0.3368, 0.8292, 0.9944], ["Se", 0.3351, 0.8298, 0.1237], ["Mo", 0.836, 0.4954, 0.0594], ["Se", 0.5032, 0.1621, 0.9942], ["Se", 0.5015, 0.1613, 0.1241], ["Mo", 0.001, 0.8267, 0.0583], ["Se", 0.6689, 0.4954, 0.9956], ["Se", 0.6694, 0.495, 0.125], ["Mo", 0.0018, 0.3289, 0.059], ["Se", 0.6685, 0.9959, 0.9946], ["Se", 0.6696, 0.9961, 0.1244], ["O", 0.945, 0.2912, 0.5288], ["La", 0.5563, 0.4692, 0.8671], ["Mg", 0.6283, 0.4505, 0.3064], ["O", 0.0506, 0.2145, 0.6961], ["O", 0.4875, 0.94, 0.3532], ["La", 0.2016, 0.7867, 0.5355], ["La", 0.8104, 0.1258, 0.4556], ["O", 0.3567, 0.479, 0.8951], ["La", 0.1998, 0.9747, 0.2452], ["O", 0.7005, 0.7018, 0.8387], ["O", 0.7128, 0.2703, 0.4596], ["O", 0.7511, 0.899, 0.4537], ["O", 0.0288, 0.1866, 0.3241], ["O", 0.7996, 0.9113, 0.327], ["O", 0.7619, 0.1431, 0.3668], ["O", 0.0653, 0.0822, 0.4236], ["Mg", 0.3744, 0.8559, 0.295], ["O", 0.1027, 0.146, 0.566], ["Mg", 0.959, 0.4429, 0.4833], ["Mg", 0.4957, 0.8988, 0.6216], ["Mg", 0.728, 0.4366, 0.4928], ["Mg", 0.2593, 0.4513, 0.8301], ["O", 0.0768, 0.4019, 0.8105], ["Mg", 0.2205, 0.3297, 0.6568], ["O", 0.8573, 0.8966, 0.6152], ["O", 0.381, 0.6839, 0.3186], ["La", 0.0397, 0.9977, 0.6766], ["O", 0.2505, 0.4519, 0.2568], ["O", 0.0975, 0.8672, 0.6002], ["Mg", 0.9715, 0.4417, 0.5904], ["O", 0.1935, 0.1776, 0.2226], ["O", 0.4949, 0.114, 0.6125], ["O", 0.6675, 0.9835, 0.6677], ["O", 0.2111, 0.7894, 0.4317], ["O", 0.4156, 0.0456, 0.2785], ["Mg", 0.2075, 0.5917, 0.279], ["Mg", 0.0237, 0.0046, 0.3416], ["La", 0.5469, 0.0957, 0.5237], ["La", 0.5989, 0.8286, 0.3781], ["La", 0.7696, 0.6603, 0.749], ["O", 0.5379, 0.8893, 0.786], ["O", 0.6069, 0.5974, 0.3433], ["O", 0.197, 0.7558, 0.2623], ["Mg", 0.1121, 0.2628, 0.3909], ["O", 0.3387, 0.8374, 0.6671], ["Mg", 0.8182, 0.7514, 0.3192], ["Mg", 0.398, 0.1648, 0.3315], ["La", 0.341, 0.1933, 0.5788], ["Mg", 0.5077, 0.4509, 0.5164], ["O", 0.7982, 0.1722, 0.7571], ["O", 0.2741, 0.1773, 0.6639], ["O", 0.871, 0.4998, 0.544], ["Mg", 0.4202, 0.4371, 0.7529], ["Mg", 0.4161, 0.5298, 0.3097], ["Mg", 0.0806, 0.973, 0.543], ["O", 0.2671, 0.0324, 0.5121], ["O", 0.8274, 0.2885, 0.6378], ["La", 0.3973, 0.6985, 0.7204], ["O", 0.0266, 0.3631, 0.4227], ["Mg", 0.3915, 0.9498, 0.4145], ["O", 0.3317, 0.3311, 0.4745], ["O", 0.6016, 0.4523, 0.4402], ["Mg", 0.3101, 0.1663, 0.826], ["O", 0.5421, 0.9575, 0.4554], ["Mg", 0.6898, 0.8271, 0.6538], ["Mg", 0.5726, 0.2735, 0.4162], ["La", 0.0338, 0.5854, 0.8204], ["O", 0.6549, 0.6316, 0.5341], ["Mg", 0.56, 0.7491, 0.8255], ["O", 0.0733, 0.5524, 0.3331], ["La", 0.6779, 0.2951, 0.7924], ["O", 0.5722, 0.3301, 0.5436], ["O", 0.8472, 0.029, 0.8579], ["Mg", 0.438, 0.4674, 0.4167], ["O", 0.4441, 0.6382, 0.4403], ["O", 0.6062, 0.2867, 0.3407], ["La", 0.8554, 0.6927, 0.5812], ["O", 0.6394, 0.7555, 0.7242], ["La", 0.1882, 0.3857, 0.5313], ["Mg", 0.6007, 0.1132, 0.3169], ["O", 0.1157, 0.0274, 0.8335], ["Mg", 0.1373, 0.7367, 0.6783], ["O", 0.216, 0.7971, 0.8408], ["La", 0.3724, 0.0471, 0.6971], ["Mg", 0.7538, 0.5871, 0.3977], ["O", 0.1129, 0.3965, 0.6156], ["Mg", 0.0173, 0.7335, 0.4344], ["O", 0.0025, 0.8444, 0.2895], ["O", 0.3523, 0.0433, 0.7864], ["O", 0.2764, 0.3032, 0.7979], ["O", 0.4446, 0.373, 0.2778], ["O", 0.4168, 0.585, 0.7944], ["O", 0.4928, 0.2502, 0.8591], ["O", 0.5918, 0.4536, 0.7775], ["O", 0.9004, 0.7752, 0.3914], ["O", 0.4976, 0.8001, 0.888], ["O", 0.9836, 0.8188, 0.4974], ["O", 0.1312, 0.8844, 0.7161], ["O", 0.1522, 0.5687, 0.5033], ["O", 0.3941, 0.1234, 0.4089], ["O", 0.1613, 0.6259, 0.7361], ["O", 0.8607, 0.475, 0.7554], ["O", 0.894, 0.9541, 0.7501], ["La", 0.8916, 0.1326, 0.5988], ["O", 0.9944, 0.579, 0.6423], ["Mg", 0.7118, 0.1566, 0.6907], ["O", 0.3823, 0.4166, 0.5799], ["O", 0.2142, 0.1037, 0.3184], ["La", 0.5731, 0.7878, 0.5179], ["Mg", 0.5021, 0.5583, 0.6286], ["Mg", 0.2049, 0.2649, 0.2908], ["La", 0.0177, 0.1711, 0.7899], ["Mg", 0.7169, 0.9591, 0.7477], ["O", 0.6817, 0.5711, 0.6487], ["O", 0.2918, 0.4037, 0.3641], ["O", 0.8211, 0.5625, 0.3182], ["La", 0.9139, 0.8634, 0.8661], ["Mg", 0.2555, 0.1366, 0.4497], ["La", 0.8686, 0.3824, 0.3601], ["La", 0.2286, 0.5952, 0.4086], ["La", 0.4274, 0.9434, 0.8488], ["La", 0.0061, 0.4163, 0.7066], ["O", 0.5987, 0.2332, 0.7076], ["Mg", 0.8431, 0.0928, 0.3092], ["O", 0.7943, 0.4642, 0.8668], ["O", 0.3727, 0.4872, 0.6879], ["Mg", 0.1492, 0.8954, 0.7929], ["La", 0.6739, 0.3665, 0.632], ["O", 0.4149, 0.8655, 0.5515], ["O", 0.8884, 0.5356, 0.4329], ["O", 0.9587, 0.7447, 0.8067], ["O", 0.7441, 0.1531, 0.2648], ["Mg", 0.9161, 0.8994, 0.4455], ["O", 0.7067, 0.0314, 0.5446], ["O", 0.5241, 0.7365, 0.6142], ["Mg", 0.0201, 0.6822, 0.3007], ["H", 0.16, 0.1957, 0.1912], ["H", 0.2594, 0.4396, 0.2202], ["H", 0.7356, 0.1552, 0.2278], ["H", 0.4174, 0.3379, 0.243], ["H", 0.7897, 0.4253, 0.9006], ["H", 0.4586, 0.7351, 0.9155], ["H", 0.8176, 0.0579, 0.8878], ["H", 0.3228, 0.4745, 0.9296]]}, "structure_after_r2scan": {"lattice_angstrom": [[11.46, 0.0, 0.0], [-5.73, 9.924, 0.0], [0.0, 0.0, 25.626]], "sites_fractional": [["Mo", 0.1733, 0.6717, 0.0564], ["Se", 0.8395, 0.3363, 0.9916], ["Se", 0.8397, 0.3375, 0.1216], ["Mo", 0.3412, 0.0038, 0.0561], ["Se", 0.0067, 0.6697, 0.9907], ["Se", 0.0067, 0.6707, 0.1214], ["Mo", 0.1726, 0.1706, 0.0566], ["Se", 0.8381, 0.8362, 0.9919], ["Se", 0.8408, 0.8379, 0.1212], ["Mo", 0.3408, 0.5042, 0.0569], ["Se", 0.0072, 0.1717, 0.9912], ["Se", 0.0051, 0.1707, 0.1209], ["Mo", 0.5071, 0.8369, 0.0568], ["Se", 0.1729, 0.5043, 0.9922], ["Se", 0.173, 0.5048, 0.1213], ["Mo", 0.5071, 0.3355, 0.0568], ["Se", 0.1733, 0.0039, 0.991], ["Se", 0.1725, 0.0028, 0.1195], ["Mo", 0.6725, 0.6702, 0.0574], ["Se", 0.3407, 0.3351, 0.9927], ["Se", 0.341, 0.3373, 0.1213], ["Mo", 0.8402, 0.0047, 0.0561], ["Se", 0.507, 0.6703, 0.9926], ["Se", 0.5064, 0.6703, 0.1224], ["Mo", 0.6727, 0.1701, 0.0567], ["Se", 0.3415, 0.8373, 0.9912], ["Se", 0.34, 0.8373, 0.1215], ["Mo", 0.8406, 0.5041, 0.0564], ["Se", 0.5073, 0.17, 0.9911], ["Se", 0.5063, 0.1694, 0.1219], ["Mo", 0.0058, 0.8354, 0.0558], ["Se", 0.6727, 0.5037, 0.9922], ["Se", 0.6736, 0.5031, 0.1217], ["Mo", 0.006, 0.3372, 0.0566], ["Se", 0.6725, 0.0035, 0.9913], ["Se", 0.6738, 0.0038, 0.1214], ["O", 0.9336, 0.2848, 0.5302], ["La", 0.5495, 0.4751, 0.8635], ["Mg", 0.6234, 0.4481, 0.3089], ["O", 0.067, 0.2223, 0.7028], ["O", 0.4866, 0.9385, 0.3516], ["La", 0.1923, 0.7674, 0.5628], ["La", 0.7986, 0.1187, 0.4575], ["O", 0.3533, 0.501, 0.8964], ["La", 0.1944, 0.9681, 0.2459], ["O", 0.7036, 0.6989, 0.8368], ["O", 0.7053, 0.2648, 0.4593], ["O", 0.7457, 0.892, 0.4554], ["O", 0.0284, 0.1788, 0.3237], ["O", 0.7949, 0.9046, 0.329], ["O", 0.7617, 0.1435, 0.3657], ["O", 0.0632, 0.0761, 0.4231], ["Mg", 0.3706, 0.8485, 0.2948], ["O", 0.0933, 0.1439, 0.5645], ["Mg", 0.9484, 0.4365, 0.4865], ["Mg", 0.5092, 0.9168, 0.6199], ["Mg", 0.7154, 0.4257, 0.4951], ["Mg", 0.2671, 0.464, 0.8278], ["O", 0.0812, 0.4036, 0.8112], ["Mg", 0.2291, 0.3356, 0.6547], ["O", 0.8584, 0.8948, 0.62], ["O", 0.3768, 0.6795, 0.3172], ["La", 0.0456, 0.0012, 0.6801], ["O", 0.2412, 0.4458, 0.2553], ["O", 0.114, 0.9042, 0.6051], ["Mg", 0.9744, 0.446, 0.5917], ["O", 0.1983, 0.1797, 0.22], ["O", 0.4968, 0.1044, 0.6126], ["O", 0.6806, 0.9934, 0.6687], ["O", 0.2022, 0.7798, 0.4176], ["O", 0.4116, 0.0384, 0.2757], ["Mg", 0.1999, 0.5837, 0.2806], ["Mg", 0.0251, 0.0011, 0.3433], ["La", 0.5198, 0.0805, 0.5197], ["La", 0.5924, 0.8221, 0.3788], ["La", 0.7752, 0.6555, 0.7483], ["O", 0.5473, 0.9007, 0.7831], ["O", 0.5981, 0.5916, 0.3474], ["O", 0.19, 0.7488, 0.263], ["Mg", 0.1094, 0.2597, 0.3912], ["O", 0.339, 0.8384, 0.6637], ["Mg", 0.8162, 0.7474, 0.3217], ["Mg", 0.3951, 0.1493, 0.3328], ["La", 0.3277, 0.1798, 0.5819], ["Mg", 0.4913, 0.4394, 0.5158], ["O", 0.8098, 0.1809, 0.7582], ["O", 0.2805, 0.1802, 0.6687], ["O", 0.8435, 0.482, 0.5519], ["Mg", 0.4215, 0.4328, 0.7508], ["Mg", 0.4126, 0.5282, 0.3082], ["Mg", 0.0794, 0.9736, 0.541], ["O", 0.2647, 0.0314, 0.5114], ["O", 0.8335, 0.2995, 0.6415], ["La", 0.405, 0.6971, 0.7134], ["O", 0.0234, 0.3582, 0.426], ["Mg", 0.3839, 0.9394, 0.4122], ["O", 0.321, 0.3286, 0.4712], ["O", 0.5961, 0.4489, 0.4417], ["Mg", 0.3216, 0.1687, 0.8306], ["O", 0.5362, 0.948, 0.4536], ["Mg", 0.6909, 0.8287, 0.6565], ["Mg", 0.5662, 0.2707, 0.4161], ["La", 0.0348, 0.5852, 0.8214], ["O", 0.6292, 0.6161, 0.5449], ["Mg", 0.5745, 0.7546, 0.8142], ["O", 0.0665, 0.542, 0.3343], ["La", 0.6805, 0.3, 0.7925], ["O", 0.5522, 0.3146, 0.5414], ["O", 0.8767, 0.0577, 0.8726], ["Mg", 0.4362, 0.4679, 0.4141], ["O", 0.4377, 0.6342, 0.4415], ["O", 0.5987, 0.2798, 0.3402], ["La", 0.8501, 0.695, 0.5825], ["O", 0.6499, 0.7657, 0.7286], ["La", 0.1759, 0.3749, 0.5304], ["Mg", 0.602, 0.1091, 0.3154], ["O", 0.1282, 0.0322, 0.8382], ["Mg", 0.1445, 0.7369, 0.6864], ["O", 0.2225, 0.7941, 0.8434], ["La", 0.3768, 0.0465, 0.6991], ["Mg", 0.7529, 0.5853, 0.4011], ["O", 0.1078, 0.3912, 0.6175], ["Mg", 0.0189, 0.731, 0.4397], ["O", 0.0, 0.8412, 0.2911], ["O", 0.3641, 0.0475, 0.7903], ["O", 0.2933, 0.3125, 0.805], ["O", 0.4529, 0.3887, 0.2724], ["O", 0.4247, 0.5868, 0.7914], ["O", 0.5022, 0.2577, 0.8655], ["O", 0.5929, 0.4512, 0.7768], ["O", 0.9021, 0.7713, 0.3934], ["O", 0.5128, 0.7917, 0.8842], ["O", 0.9719, 0.8121, 0.5009], ["O", 0.1369, 0.8863, 0.7202], ["O", 0.1347, 0.5657, 0.5098], ["O", 0.3907, 0.1156, 0.4099], ["O", 0.1673, 0.6205, 0.737], ["O", 0.8665, 0.48, 0.7548], ["O", 0.9007, 0.958, 0.762], ["La", 0.8834, 0.1302, 0.5991], ["O", 0.0398, 0.6208, 0.6286], ["Mg", 0.7163, 0.1639, 0.6929], ["O", 0.3668, 0.4035, 0.5812], ["O", 0.2158, 0.1001, 0.3173], ["La", 0.5643, 0.7848, 0.5187], ["Mg", 0.5114, 0.5595, 0.6212], ["Mg", 0.2065, 0.2631, 0.2915], ["La", 0.0313, 0.1767, 0.7963], ["Mg", 0.73, 0.9713, 0.7475], ["O", 0.6912, 0.5702, 0.6509], ["O", 0.2887, 0.3959, 0.361], ["O", 0.8164, 0.5604, 0.3219], ["La", 0.913, 0.8691, 0.8608], ["Mg", 0.253, 0.1341, 0.4496], ["La", 0.8632, 0.3792, 0.3646], ["La", 0.2203, 0.5913, 0.4119], ["La", 0.4364, 0.9383, 0.8486], ["La", 0.0126, 0.4048, 0.7097], ["O", 0.599, 0.2341, 0.7087], ["Mg", 0.8414, 0.0863, 0.3101], ["O", 0.7965, 0.4728, 0.8673], ["O", 0.3846, 0.4901, 0.6854], ["Mg", 0.1592, 0.8987, 0.797], ["La", 0.6648, 0.356, 0.627], ["O", 0.4108, 0.8553, 0.5517], ["O", 0.883, 0.5322, 0.4378], ["O", 0.9667, 0.7463, 0.8071], ["O", 0.7352, 0.1299, 0.2618], ["Mg", 0.912, 0.8958, 0.4457], ["O", 0.6928, 0.0248, 0.5473], ["O", 0.5227, 0.7394, 0.6198], ["Mg", 0.0202, 0.6813, 0.3079], ["H", 0.1391, 0.1887, 0.1959], ["H", 0.2499, 0.4311, 0.219], ["H", 0.7192, 0.1195, 0.225], ["H", 0.4224, 0.3475, 0.2387], ["H", 0.7751, 0.4166, 0.8979], ["H", 0.4504, 0.702, 0.8971], ["H", 0.7958, 0.0577, 0.8826], ["H", 0.2922, 0.4422, 0.9224]]}, "definitions": "The barrier for holes is the channel's valence edge less the insulator's, and that for electrons is the insulator's conduction edge less the channel's. By our own rule, the glass's valence edge passes over one filled level for every 20 anions, which in oxides usually puts it 0.2 to 0.7 eV under the highest, and with nitrogen can put it further. Its conduction edge passes over up to as many empty levels that are spread over fewer than ten atoms.", "run_times": ["r²SCAN and HSE06 on the channel in our DFT code, 2 runs (3 to 12 atoms): 10 to 58 s each on 16 vCPUs (AMD EPYC).", "melt, quench and vibrations of the glass with PET-MAD, 6 runs (110 atoms): 2,169 to 2,348 s each on 4 vCPUs (AMD EPYC).", "r²SCAN relaxation of the glass in our DFT code, 6 runs (110 atoms): 108 to 551 s each on 16 vCPUs (AMD EPYC).", "levels of the glass in our DFT code, once with HSE06 and twice with dielectric-dependent PBE0, 6 runs (110 atoms): 311 to 497 s each on 16 vCPUs (AMD EPYC).", "melt and quench of the film with PET-MAD, 16 runs (144 atoms): 2,261 to 2,611 s each on 4 vCPUs (AMD EPYC).", "relaxation of the sheet on the film with PET-MAD and D3, 16 runs (180 atoms): 464 to 1,614 s each on 4 vCPUs (AMD EPYC).", "r²SCAN+rVV10 relaxation of the stack in our DFT code, 16 runs (180 atoms): 114 to 231 s each on 16 vCPUs (AMD EPYC)."]}